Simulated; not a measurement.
{"material": "amorphous Ta₇₅Ti₁₄Hf₁₁ oxide", "nominal_atomic_percent": {"Hf": 3.26, "O": 70.37, "Ta": 22.22, "Ti": 4.15}, "how_its_cells_were_made": "The learned potential PET-MAD-S 1.6 cooled 6 melts of about 99 atoms (starting temperature 4100 to 4500 K) at 91 to 98 K/ps, with its pressure corrected to DFT's, to 45% of their starting temperature, and then to 300 K in a few ps. VASP, in r²SCAN+rVV10 without spin, then relaxed each glass's atoms and volume at 0 K. Springs kept the hot anions from pairing. So fast a quench leaves more disorder than a real glass has, and the composition may really crystallise or unmix.", "cell": "Number 1 of 6. One cell's values scatter about the glass's.", "atoms_in_the_cell": {"Hf": 3, "O": 69, "Ta": 22, "Ti": 4}, "structure": {"method": "A learned potential's quench, last relaxed in r²SCAN+rVV10 by our DFT code.", "cubic_cell_side_angstrom": 10.965, "positions_angstrom": {"Hf": [[4.34, 2.77, 10.34], [1.27, 8.42, 7.59], [7.95, 3.18, 9.45]], "O": [[9.36, 1.3, 1.3], [10.15, 9.98, 0.75], [9.25, 1.91, 6.21], [8.29, 3.55, 0.38], [6.66, 9.78, 10.84], [2.44, 2.13, 10.32], [6.28, 1.8, 6.51], [10.62, 9.4, 3.73], [6.8, 6.19, 4.24], [9.72, 5.5, 5.0], [7.35, 5.28, 10.04], [4.57, 8.38, 1.0], [7.43, 8.08, 8.93], [4.75, 0.41, 4.48], [0.47, 0.77, 10.06], [3.19, 2.98, 4.69], [2.5, 6.96, 10.62], [6.56, 7.08, 6.6], [2.45, 4.23, 6.93], [4.0, 2.75, 7.86], [0.81, 7.45, 1.38], [0.34, 7.66, 9.34], [6.1, 10.48, 8.05], [2.08, 3.78, 2.45], [9.87, 2.79, 9.18], [2.08, 9.99, 8.58], [10.16, 8.25, 7.16], [1.34, 2.1, 7.92], [8.11, 3.51, 4.87], [0.92, 6.6, 6.6], [5.58, 4.12, 5.47], [8.0, 1.08, 9.91], [10.53, 3.17, 3.35], [0.84, 2.79, 5.35], [3.05, 1.33, 2.59], [4.15, 6.29, 5.03], [1.87, 5.46, 4.61], [8.05, 9.6, 2.35], [2.53, 9.1, 3.01], [4.02, 4.67, 10.34], [0.58, 0.62, 2.95], [5.02, 4.38, 2.92], [5.34, 7.07, 9.57], [5.14, 2.33, 1.09], [1.98, 0.74, 5.01], [10.41, 4.4, 7.08], [8.1, 4.66, 2.41], [9.41, 7.03, 10.64], [5.77, 8.41, 3.45], [4.31, 0.46, 10.04], [10.18, 5.2, 0.98], [7.18, 7.13, 1.29], [4.94, 5.33, 7.88], [7.29, 4.26, 7.79], [3.18, 6.44, 2.3], [4.8, 8.93, 5.96], [3.66, 0.59, 6.85], [9.47, 9.96, 9.16], [6.49, 2.19, 3.64], [2.26, 9.82, 0.42], [6.05, 2.41, 9.29], [8.9, 0.84, 3.76], [0.31, 2.91, 0.58], [2.92, 7.14, 7.84], [0.97, 4.81, 9.81], [1.6, 9.15, 5.77], [8.8, 6.3, 7.99], [5.57, 10.72, 1.99], [7.13, 10.65, 5.49]], "Ta": [[5.61, 3.49, 7.17], [4.96, 1.29, 2.75], [5.25, 10.71, 6.17], [1.41, 10.04, 4.15], [2.35, 0.08, 10.05], [6.72, 6.35, 8.29], [0.43, 6.45, 10.85], [2.58, 2.17, 6.48], [6.24, 0.18, 9.71], [1.59, 2.2, 3.54], [6.32, 8.89, 1.73], [9.28, 8.12, 8.89], [8.23, 5.72, 0.7], [9.64, 10.55, 2.53], [2.69, 5.88, 6.3], [10.03, 3.54, 5.46], [2.77, 8.07, 1.34], [6.72, 4.43, 3.81], [3.22, 4.93, 3.37], [7.73, 1.42, 5.11], [0.72, 2.94, 9.58], [9.79, 3.18, 1.6]], "Ti": [[5.59, 7.47, 5.03], [10.06, 6.18, 6.58], [9.72, 0.24, 10.49], [3.85, 6.22, 9.39]]}}, "density": {"method": "The volume that VASP's r²SCAN+rVV10 gave after the learned potential's quench.", "known_error": "It was 4% from the measured density (root mean square) in 45 oxide glasses and dense films.", "g_per_cm3": 7.32}, "thermal_conductivity": {"method": "Calculated by the harmonic theory of Allen and Feldman, in r²SCAN+rVV10 without spin, by our plane-wave PAW DFT code. That relaxed the cell's atoms again at its volume, to 0.003 eV/Å, and found its force constants by perturbation theory, at 500 eV and Γ. They were interpolated to 4×4×4 wavevectors, with the long-ranged forces of the Born charges. A mode's diffusivity sums its couplings to the others by the heat flux, and we gave that sum's delta function a Gaussian's standard deviation of 1.1 meV, which is four spacings of the lower half of the modes. The modes have Bose–Einstein statistics, and the structure is frozen at every temperature. Anharmonicity, the long free paths of sound waves, any electrons' heat and a film's interfaces are left out.", "known_error": "It usually reads low, and it failed its check on films. For about 55 bulk oxide glasses at room temperature, it gave a median 0.8 of the measured value, and 0.65 to 1.1 for eight in ten. About a quarter of those were measured as diffusivities, which we multiplied by our own heat capacities. For 19 oxide and nitride films the median was 0.8 too, but that range was 0.5 to 1.6, and it predicted the changes between one laboratory's films no better than assuming none. In–Zn and In–Ga–Zn oxides read 0.45 to 0.75, and no oxide of Hf or Zr could be checked. Other temperatures are nearly unchecked, and the cold values can be much lower still, as Si₃N₄'s was at 100 K.", "at_300_k_w_per_m_k": 0.724, "along_x_y_and_z_at_300_k_w_per_m_k": [0.772, 0.703, 0.696], "by_temperature_w_per_m_k": {"100 K": 0.364, "150 K": 0.498, "200 K": 0.596, "250 K": 0.669, "300 K": 0.724, "400 K": 0.795, "500 K": 0.836, "600 K": 0.862}}, "dielectric_response": {"method": "Perturbation theory in r²SCAN+rVV10 by our DFT code, on a shifted 2×2×2 mesh, with the ions' part from the harmonic modes at Γ. One soft mode can dominate that part in a cell.", "known_error": "These weren't themselves checked against measurements. In 356 oxide cells both constants were a median 2% above those of a method in VASP, whose static constant erred by about 25% against measured oxides. That one was 1.6 to 1.8 times too high for five of nine films with much La or Zr, and only 0.4 to 0.6 of the four highest measured constants, those of Nb₂O₅, SrTa₂O₆, LaLuO₃ and a bismuth borate.", "electronic_dielectric_constant": 4.42, "static_dielectric_constant": 20.8, "mean_born_charges_e": {"Hf": 5.31, "O": -2.51, "Ta": 6.24, "Ti": 5.0}}, "run_times": ["r²SCAN+rVV10 relaxation, perturbation theory with a field and Allen–Feldman sums in our DFT code (98 atoms): 583 s on 16 vCPUs (AMD EPYC)."]}